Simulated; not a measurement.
{"formula": "LuFe4Al8", "space_group": "I4/mmm", "property": "plasma frequency and Fermi velocity", "method": {"name": "r²SCAN", "program": "The DFT code and BoltzTraP2 26.3.1", "known_error": "In our tests on 28 metals, its plasma frequencies missed the measured ones by 13% in the median and were mostly too high, most of all in the magnets Fe and FeSn, at 1.7 and 2.6 times the measured."}, "notes": ["BoltzTraP2 interpolated the bands from 285 irreducible k-points. The sums over the Fermi surface are at 300 K, without spin–orbit coupling. The plasma frequency is Drude's, unscreened. All electrons are taken to have one mean free path λ, which isn't calculated. Correlations that make electrons heavier are left out.", "These are the figures of the magnetic order that is given, and can change much with that order.", "The remaining notes are on the crystal's structure and ground state.", "r²SCAN can give a metal moments that are too large, or that the real one lacks, and can choose the wrong order."], "values": {"plasma_frequency_eV": 3.99, "rms_fermi_velocity_1e5_m_per_s": 4.44, "resistivity_times_mean_free_path_1e-16_ohm_m2": 15.4, "lowest_plasma_frequency_eV": 3.02, "highest_plasma_frequency_eV": 4.4, "resistivity_times_mean_free_path_along_best_axis_1e-16_ohm_m2": 12.7, "resistivity_times_mean_free_path_along_worst_axis_1e-16_ohm_m2": 26.6, "spin_polarisation_of_current_percent": 15}, "structure": {"cell": {"a": 8.656, "c": 4.982}, "sites": [["Lu", "2a", 0, 0, 0], ["Fe", "8f", 0.25, 0.25, 0.25], ["Al", "8i", 0.3401, 0, 0], ["Al", "8j", 0.2797, 0.5, 0]], "relaxed_in": "r²SCAN", "starting_structure": "a measured one from the Crystallography Open Database"}, "ground_state": {"method": "r²SCAN", "program": "dft", "energy_above_hull_meV_per_atom": 0, "magnetic_order": "ferromagnetic"}, "notes_on_the_results": {"notes": ["The plasma frequency is 4.40 eV in the ab plane and 3.02 along c, with a root mean square of 3.99.", "The resistivity times λ is 12.7 × 10⁻¹⁶ Ω m² in the ab plane and 26.6 along c, with a harmonic mean of 15.4.", "The mean plasma frequency is 3.02 eV for the majority spin and 2.61 eV for the minority spin, which add in squares. In these sums the two spins have 0.13 and 0.32 states per eV and atom, with root-mean-square velocities of 6.25 and 3.44 × 10⁵ m/s. With one relaxation time, the current's spin polarisation is 15%, in favour of the majority spin."]}, "run_times": {"this_property": ["r²SCAN single point with band energies, 5 runs (13 atoms, 640 k-points, spin-polarised): from 18 s (bands at 120 k-points) to 41 s (bands at 320 k-points) on 16 vCPUs (AMD EPYC), summing to 2.2 min.", "BoltzTraP2, band interpolation and Boltzmann transport, 3 runs (13 atoms, 12 bands): from 8 s (51 irreducible k-points) to 10 s (285 irreducible k-points) on 4 vCPUs, summing to 26 s.", "Together these used 37 vCPU-minutes."]}}